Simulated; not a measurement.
{"formula": "CuIn2PS2", "space_group": "I-4m2", "property": "point defect", "of": {"defect": "C on P's site"}, "method": {"name": "r²SCAN supercell at one k-point, searched from several starting structures in PBEsol, corrected for its size, and set against HSE06's band edges", "program": "VASP 6.6.1, with our DFT code for the band edges and the permittivity, and pydefect 0.10.1 for the correction", "known_error": "Twenty-four acceptors' levels were 0.26 eV from measured ones on average, and mostly too deep; formation energies were 0.5 eV off for Schottky and Frenkel pairs, nearly all in halides, and a like calculation of neutral oxygen vacancies was 0.8 eV off."}, "notes": ["Charges from +1 to −1 were calculated, in a supercell of 54 atoms whose images lie 12.0 Å apart. There, at one mean-value k-point, away from Γ, VASP relaxed eight defect structures with PBEsol, and then, with r²SCAN, the best at each charge that the defect held. A relaxation stops, often at its first step in the second functional, once it is predicted to gain under 4 meV more in the first or 8 meV in the second, and that gain is counted. One that runs out of steps may have up to 50 meV left. The size correction (after Kumagai and Oba) uses a static permittivity of 11.1 to 11.8 by axis, from our DFT code's perturbation theory with r²SCAN. That functional gives this crystal a direct gap of only 0.22 eV, so the permittivity is a rough one, from a coarse k-mesh that avoids the points of high symmetry.", "Only the nearest neighbours are listed, so longer bonds may be left out.", "The remaining notes are on the crystal's structure and ground state.", "r²SCAN puts Cu's and Ag's filled d levels too high, so such a compound's gap is typically 0.6 to 1.1 eV too narrow, and can close."], "values": {"host_band_gap_eV": 0.98, "stable_charges": [0, -1], "transition_levels": [{"charges": "0/-1", "above_valence_band_eV": 0.05, "below_conduction_band_eV": 0.93, "kind": "shallow acceptor"}], "formation_energy_with_fermi_level_at_valence_band_top_eV": {"0": 2.6, "-1": 2.65}, "formation_energy_with_fermi_level_in_mid_gap_eV": 2.16, "growth_for_these_energies": {"favours_the_defect": "most", "chemical_potentials_from_elements_at_0_K_eV": {"C": 0.0, "P": -0.51}, "in_equilibrium_with": ["the phases into which the crystal would decompose, in its place", "elemental C", "elemental Cu", "solid InP from the Materials Project", "solid CuInS₂ from the Materials Project", "solid InS from the Materials Project"]}}, "structure": {"cell": {"a": 4.039, "c": 16.707}, "sites": [["Cu", "2a", 0, 0, 0], ["In", "4e", 0, 0, 0.3409], ["P", "2c", 0, 0.5, 0.25], ["S", "4f", 0, 0.5, 0.5699]], "relaxed_in": "r²SCAN", "starting_structure": "a calculated one, made by putting other elements into a structure from the Materials Project or the Crystallography Open Database and relaxing it with the learned potential PET-OMat"}, "ground_state": {"method": "r²SCAN", "program": "our DFT code", "energy_above_hull_meV_per_atom": 16, "magnetic_order": "none"}, "notes_on_the_results": {"notes": ["Aligned by the mean electrostatic potential, HSE06's valence-band top lies 0.64 eV below r²SCAN's, and its conduction-band bottom 0.10 eV above r²SCAN's, whose gap is 0.24 eV with the supercell's settings. Unless it is said below, a deep level stays put while those edges move, so its depth changes by that edge's shift.", "The level (0/−1) is shallow: no deeper state of its hole was found by a search that began in PBEsol, and a hydrogen-like model with a calculated band mass of 0.48 free-electron masses binds it by roughly 0.049 eV.", "At a charge of −1, it has 4 In at 2.20 Å, where P had 4 In at 2.53 Å.", "These energies put the crystal 16 meV per atom above its competing phases of other formulas, which is within the functional's error, so it is taken as level with them, which narrows the chemical potentials' range or fixes them."]}, "run_times": {"this_property": ["Our DFT code, r²SCAN single point (6 atoms, 64 k-points): 7 s on 4 vCPUs (AMD EPYC).", "Our DFT code, HSE06 single point with band energies, 2 runs (6 atoms, 147 k-points): 39 s (bands at 1 k-point) and 53 s (bands at 3 k-points) on 16 vCPUs (AMD EPYC).", "Our DFT code, HSE06 single point (6 atoms, 147 k-points): 48 s on 16 vCPUs (Intel Xeon).", "Our DFT code, r²SCAN single point with band energies (6 atoms, 147 k-points, bands at 4 k-points): 7 s on 4 vCPUs (AMD EPYC).", "Our DFT code, r²SCAN DFPT permittivity and Born charges with their ground state (6 atoms, 64 k-points): 2.6 min on 4 vCPUs (AMD EPYC).", "Our DFT code, r²SCAN DFPT Γ-point phonons with their ground state (6 atoms, 64 k-points): 11 min on 4 vCPUs (AMD EPYC).", "pydefect, finite-size charge corrections, 7 runs: 2 s each on 4 vCPUs, summing to 14 s.", "Its runs, timed or not, include those on the perfect crystal, and any on an element, but not those behind its hull of competing phases."]}}